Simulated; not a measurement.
{"formula": "Sr2MnTiO6", "space_group": "Pm-3m", "property": "magnetic ordering temperature, exchange couplings and magnons", "method": {"name": "r²SCAN linear response, with a classical Monte Carlo", "program": "The DFT code and UppASD 6.0.2"}, "notes": ["These values belong to the calculated collinear order, which may well not be the real one, and another order would have others.", "The spins are turned slightly, with all the electrons free to relax, and the energy is mapped on E = −Σ J e·e over pairs of unit vectors, so a positive J favours parallel spins.", "The response leaves out the U with which the crystal was relaxed.", "The model leaves out anisotropy, which can hold a collinear order against a small gain.", "The Curie–Weiss temperature is much rougher than an ordering temperature, and can have the wrong sign where couplings compete.", "A coupling's neighbours are the number of such pairs that an atom of its first site has, on average.", "With the same couplings, quantum spins S would have mean-field and Curie–Weiss temperatures (S + 1)/S times as large as these classical ones.", "An element's sites are numbered as they come in the structure.", "The remaining notes are on the crystal's structure and ground state.", "In our tests on oxides, the gap in r²SCAN with a U missed measured ones by 0.5 eV on average, and was about as often too wide as too narrow.", "r²SCAN+U can choose the wrong magnetic order, or give one to a crystal that really has none."], "caution": "Some of these results are doubtful; see the notes after them.", "structure": {"cell": {"a": 7.71}, "sites": [["Sr", "8g", 0.247, 0.247, 0.247], ["Mn", "1a", 0, 0, 0], ["Mn", "3d", 0.5, 0, 0], ["Ti", "1b", 0.5, 0.5, 0.5], ["Ti", "3c", 0, 0.5, 0.5], ["O", "6e", 0.2489, 0, 0], ["O", "6f", 0.2489, 0.5, 0.5], ["O", "12h", 0.2455, 0.5, 0]], "relaxed_in": "r²SCAN+U (U = 1.7 eV on Mn and 1.4 eV on Ti)", "starting_structure": "a calculated one from the Materials Project"}, "values": {"curie_temperature_K": null, "mean_field_temperature_K": null, "curie_weiss_temperature_K": -237, "model_keeps_the_order": false, "magnon_bandwidth_meV": null, "mean_spins_with_what_they_induce_μB": {"Mn1": 2.92, "Mn2": 2.97}, "chief_couplings": [{"pair": "Mn1–Mn2", "distance_Å": 3.85, "neighbours": 6, "spins": "opposed", "J_meV": -15.4}, {"pair": "Mn2–Mn2", "distance_Å": 5.45, "neighbours": 8, "spins": "parallel", "J_meV": -2.1}, {"pair": "Mn2–Mn2", "distance_Å": 7.71, "neighbours": 6, "spins": "parallel", "J_meV": -0.5}]}, "ground_state": {"method": "r²SCAN+U", "program": "dft", "energy_above_hull_meV_per_atom": 16, "magnetic_order": "ferrimagnetic"}, "notes_on_the_results": {"notes": ["In this calculation it is an insulator.", "All of one atom's couplings add up to: Mn1 +88.2, Mn2 +10.4 meV. In such a sum each counts as positive where it favours this order. The model fades them out between 7 and 14 Å, and each sum is of the faded ones, though the chief couplings are given whole. In the model, parallel spins lie 46 meV per spin above this order, with the structure held.", "Cooled in UppASD, the model ends in a spiral or canted state, 0.19 meV per spin below this order. That gain is 1.3% of the cooled state's energy. In that state the Mn1–Mn2 pairs at 3.85 Å that are opposed in this order have a mean cosine of −0.83, and the Mn2–Mn2 pairs at 5.45 Å that are parallel in this order have a mean cosine of +0.54.", "In a classical Monte Carlo (UppASD) the cooled state orders at 41 K, against 162 K in mean field. Since that state isn't the collinear order that was calculated, neither of its temperatures is given as a value. Couplings from small turns may not hold so far from the calculated order, so they suggest only that turning some spins would lower it. In a ferrimagnet the Curie–Weiss temperature describes only the susceptibility far above the transition, and says little about the transition itself.", "The response is on a k-mesh of 54 points, with a smearing of 0.05 eV.", "For Cr, Mn, Fe and Ni, r²SCAN's couplings are usually too strong (judging by Alaei et al., arXiv:2504.15764). Classical spins order too low, which partly hides that in the temperature.", "The remaining notes are on the crystal's structure and ground state.", "The crystal lies 16 meV per atom above another structure of this formula, one from the Materials Project in space group Fm-3m."]}, "run_times": {"this_property": ["r²SCAN single point (40 atoms, 32 k-points, spin-polarised, light settings): 43 s on 4 vCPUs (Intel Xeon).", "r²SCAN single point with exchange couplings (40 atoms, 54 k-points, spin-polarised): 13 min on 16 vCPUs (Intel Xeon).", "UppASD, classical Heisenberg Monte Carlo temperature scan with the model's ground state (4 spins and 196 couplings per cell, supercells of some thousands of spins): 2.3 min on 2 vCPUs (AMD EPYC).", "Together these used 3.6 vCPU-hours."]}}